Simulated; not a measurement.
{"formula": "Rb2TlPuSe4", "space_group": "P2/m", "property": "orbital make-up of the electronic states", "method": {"name": "r²SCAN+rVV10, with Löwdin's projections of the states", "program": "our DFT code", "known_error": "In our tests on 61 crystals, our DFT code and VASP agreed within 0.05 eV on a centre and 1 point on a share nine times in ten, but another choice of orbitals often changes a share by 10 to 60% of itself, and typically moves a centre by 0.1 eV, or by 0.3 for an early metal's d and 0.7 for a metal's p."}, "notes": ["Our DFT code projects the states on free atoms' orbitals, made orthogonal by Löwdin's method, and our own script averages over energy, so counts and shares are approximate.", "A shell's centre is the mean energy of the middle 80% of its filled states, over all its element's atoms, and its marks are the means around their 10% and 90% points. Its count includes its share of the bonds, so a formally empty shell has one too.", "Energies are from the Fermi level, and states are counted down to −12 eV, or −17 for Rb 4p, Tl 6s, Tl 6p, Pu 6d and Se 4p. A shell may have gaps between its marks, so its centre is a mean and needn't be a level. Weight in a distant band can pull a mark far out, and the centre too.", "In reality the 5f states of Pu are much changed by spin–orbit coupling and by correlation, which are left out, so their figures are only a rough guide.", "Densities of states are of both spins, and are converged to about 5%, except beside narrow peaks and in dips. Those at the Fermi level are averaged over about 0.1 eV, so beside a steep edge they take in its tail.", "The empty d shell of Rb isn't projected on, though those of Ca, Sr and Ba are. So the other atoms' figures take in part of that weight, and can read up to about a fifth higher than they would beside one of those three.", "The rest of the states lies in shells that aren't named, such as most elements' outer s, or in no orbital, as between the atoms. Most metals' empty p shells aren't projected on, so their neighbours' counts and shares take in part of that weight.", "The d shell of Pu is wide enough to take in part of the neighbours' states, so its weight in the filled states and at the Fermi level can be too high.", "These states are calculated without spin–orbit coupling, which would split Rb 4p, Se 4p and Tl 6p.", "The remaining notes are on the crystal's structure and ground state.", "A partly filled 5f shell has several states in r²SCAN, and a calculation can end in one that is up to 0.1 eV per atom above the lowest, with another gap and another ranking of the magnetic orders.", "r²SCAN puts the filled 5f levels of plutonium too high and the empty ones too low, which can close a gap, and then makes its magnetic order unreliable.", "r²SCAN+rVV10 can give a metal moments that are too large, or that the real one lacks, and can choose the wrong order."], "caution": "The crystal's structure or ground state is in some doubt; see the notes after the results.", "values": {"filled_shells": {"Rb 4p": {"electrons_per_atom": 6.0, "centre_eV": -11.35, "lower_mark_eV": -11.7, "upper_mark_eV": -11.1}, "Tl 6s": {"electrons_per_atom": 1.4, "centre_eV": -5.58, "lower_mark_eV": -7.9, "upper_mark_eV": -0.8}, "Tl 6p": {"electrons_per_atom": 1.3, "centre_eV": null, "lower_mark_eV": null, "upper_mark_eV": -2.0}, "Pu 6d": {"electrons_per_atom": 2.2, "centre_eV": null, "lower_mark_eV": null, "upper_mark_eV": -1.6}, "Pu 5f": {"electrons_per_atom": 5.1, "centre_eV": -1.45, "lower_mark_eV": -2.3, "upper_mark_eV": -0.5}, "Se 4p": {"electrons_per_atom": 4.7, "centre_eV": -2.22, "lower_mark_eV": -3.8, "upper_mark_eV": -1.2}}, "states_at_the_fermi_level_per_eV_per_atom": 0.29, "mean_states_per_eV_per_atom_in_ranges_from_the_fermi_level": {"−1.5 to 0 eV": 0.6, "−0.3 to 0 eV": 0.35, "0 to 0.3 eV": 0.65, "0 to 1.5 eV": 0.33}, "shares_at_the_fermi_level_percent": {"Pu 5f": 44, "Se 4p": 29, "Tl 6s": 17, "Pu 6d": 6, "Tl 6p": 1, "the rest": 4}, "states_at_the_fermi_level_per_eV_per_atom_of_its_element": {"Tl 6s": 0.39, "Tl 6p": 0.017, "Pu 6d": 0.14, "Pu 5f": 1.03, "Se 4p": 0.17}}, "structure": {"cell": {"a": 7.482, "b": 4.26, "c": 8.262, "beta": 107.92}, "sites": [["Rb", "1a", 0, 0, 0], ["Rb", "1e", 0.5, 0.5, 0], ["Tl", "1f", 0, 0.5, 0.5], ["Pu", "1g", 0.5, 0, 0.5], ["Se", "2m", 0.2415, 0, 0.6958], ["Se", "2n", 0.2804, 0.5, 0.2991]], "relaxed_in": "r²SCAN+rVV10", "starting_structure": "a calculated one from the Alexandria database"}, "ground_state": {"method": "r²SCAN+rVV10", "program": "our DFT code", "energy_above_hull_meV_per_atom": 69, "magnetic_order": "ferromagnetic", "kind_of_order_is_decided_in_this_method": false}, "notes_on_the_results": {"notes": ["Part of Tl 6p lies far down, among the s bands, which pull its lower mark down to −12.7 eV, and can pull its centre too, which comes out at −4.95 eV, so neither is given as a value.", "Part of Pu 6d lies far down, among the s bands, which pull its lower mark down to −12.7 eV, and can pull its centre too, which comes out at −4.50 eV, so neither is given as a value.", "Within 1.5 eV of the Fermi level the density of states, per eV and atom and averaged over about 0.1 eV, is highest (1.61) at the lower end of that range. Unaveraged, it is under 0.002, as in a gap or a very light band, from about +1.02 to +1.67 eV.", "The remaining notes are on the crystal's structure and ground state.", "The ground state's moments on plutonium are the spins alone, without the orbital moments that spin–orbit coupling brings. The real moments on plutonium, and their order, may be quite different, or they may vanish.", "The magnetic order is undecided, since the lowest states are too close to rank with confidence.", "Spin–orbit coupling takes the ground state's density of states at the Fermi level from 0.29 to 0.53 per eV per atom. So large a change may come from a sharp peak, and is then unreliable."]}, "run_times": {"this_property": ["Our DFT code, r²SCAN+rVV10 single point with density of states (8 atoms, 200 k-points, 1,296-point k-mesh for the density of states, spin-polarised): 61 s on 16 vCPUs (AMD EPYC)."]}}